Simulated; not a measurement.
{"formula": "Ba6Zn7F26", "space_group": "C2/m", "property": "relaxed structure and formation energy", "method": {"name": "r²SCAN", "program": "dft", "known_error": "On oxides and halides in our tests, it missed measured formation enthalpies by 0.07 eV per atom and volumes by 1% on average. Its competing phases and elements may have used any of our builds. Put on one zero, their energies agreed within 0.13 meV per atom in nine of ten, but about one magnetic run in fifty ended in another state."}, "notes": ["The hull is built from a list of measured and predicted phases of these elements, in the same method. Most of those were relaxed by a learned potential and then loosely by DFT, which in a few left the potential's cell as it was.", "A label such as Ba1 counts that element's sites, in the structure's order.", "The formation energy is relative to bcc Ba, hcp Zn and F₂ molecules.", "Our list of phases has no other structure of this formula, so none was compared.", "The gap of a halide in r²SCAN is typically 25 to 35% too narrow, by our tests."], "caution": "Some of these results are doubtful; see the notes after them.", "structure": {"cell": {"a": 19.324, "b": 5.913, "c": 12.292, "beta": 128.49}, "sites": [["Ba", "4i", 0.1415, 0, 0.4029], ["Ba", "4i", 0.1582, 0, 0.8991], ["Ba", "4i", 0.3542, 0, 0.8469], ["Zn", "2a", 0, 0, 0], ["Zn", "4h", 0, 0.2436, 0.5], ["Zn", "4i", 0.278, 0, 0.2896], ["Zn", "4i", 0.4842, 0, 0.2199], ["F", "4i", 0.0921, 0, 0.5773], ["F", "4i", 0.1276, 0, 0.1588], ["F", "4i", 0.3553, 0, 0.08], ["F", "4i", 0.388, 0, 0.6704], ["F", "4i", 0.4109, 0, 0.4222], ["F", "8j", 0.0131, 0.2332, 0.6767], ["F", "8j", 0.0203, 0.2496, 0.9087], ["F", "8j", 0.2429, 0.2625, 0.6184], ["F", "8j", 0.2453, 0.2695, 0.8491]], "relaxed_in": "r²SCAN", "before_relaxation": {"source": "a measured one from the Crystallography Open Database", "space_group": "C2/m", "cell": {"a": 19.46, "b": 5.956, "c": 12.243, "beta": 128.88}, "sites": [["Ba", "4i", 0.1433, 0, 0.4043], ["Ba", "4i", 0.1563, 0, 0.8946], ["Ba", "4i", 0.3525, 0, 0.8478], ["Zn", "2a", 0, 0, 0], ["Zn", "4h", 0, 0.2445, 0.5], ["Zn", "4i", 0.2786, 0, 0.2879], ["Zn", "4i", 0.4877, 0, 0.2215], ["F", "4i", 0.0898, 0, 0.58], ["F", "4i", 0.129, 0, 0.1563], ["F", "4i", 0.3599, 0, 0.0809], ["F", "4i", 0.3847, 0, 0.6722], ["F", "4i", 0.4128, 0, 0.4204], ["F", "8j", 0.009, 0.2349, 0.6746], ["F", "8j", 0.0182, 0.2489, 0.9077], ["F", "8j", 0.2414, 0.264, 0.6191], ["F", "8j", 0.2454, 0.2697, 0.8514]]}}, "values": {"formation_energy_eV_per_atom": -3.351, "energy_above_hull_meV_per_atom": 0, "cohesive_energy_eV_per_atom": 4.51, "band_gap_eV": 5.3, "gap_is_direct": false, "least_direct_gap_eV": 5.39, "density_g_per_cm3": 5.36, "volume_Å3_per_atom": 14.09, "magnetic_order": "none", "dimensions_of_bonding": 3, "is_polar": false, "nearest_neighbours_Å": {"Zn–F": 1.94, "Ba–F": 2.61}, "neighbours": {"Ba1": "10 F at 2.61 to 3.04 Å [2 more F at 3.42 Å]", "Ba2": "12 F at 2.65 to 3.31 Å [1 more F at 3.59 Å]", "Ba3": "12 F at 2.63 to 3.17 Å [BaF₁₂ cuboctahedron]", "Zn1, Zn2 and Zn4": "6 F at 1.94 to 2.13 Å [ZnF₆ octahedron, angles 83 to 104°]", "Zn3": "6 F (4 at 2.00, 1 at 2.01 and 1 at 2.28 Å) [ZnF₆ octahedron, uneven bonds, angles 77 to 101°]", "F1": "2 Zn at 2.01 Å (92° apart) and 2 Ba at 2.84 and 3.31 Å", "F2": "2 Zn at 1.97 and 2.28 Å (163° apart) and 3 Ba (1 at 2.84 and 2 at 2.98 Å)", "F3": "1 Zn at 1.96 Å and 4 Ba (1 at 2.85 and 3 at 2.99 Å)", "F4": "1 Zn at 1.94 Å and 3 Ba (1 at 2.63 and 2 at 3.04 Å)", "F5": "3 Zn (1 at 2.01 and 2 at 2.03 Å)", "F6": "2 Zn at 2.01 and 2.02 Å (126° apart) and 2 Ba at 2.77 and 2.85 Å", "F7": "2 Zn at 2.03 and 2.13 Å (169° apart) and 3 Ba (1 at 2.83, 1 at 3.11 and 1 at 3.17 Å)", "F8 and F9": "1 Zn at 2.00 Å and 3 Ba at 2.61 to 2.79 Å"}, "shortest_distances_of_other_pairs_Å": {"Zn–Zn": 2.88, "Ba–Zn": 3.57}, "lowest_mixture_of_other_formulas": [{"formula": "Ba2Zn3F10", "space_group": "C2/m", "share_of_atoms": 0.897, "formation_energy_eV_per_atom": -3.253, "structure_is_from": "the Materials Project"}, {"formula": "BaF2", "space_group": "Fm-3m", "share_of_atoms": 0.103, "formation_energy_eV_per_atom": -4.183, "structure_is_from": "the Materials Project"}], "energy_above_that_mixture_meV_per_atom": -2}, "measured": ["Measured at an unlisted temperature: a = 19.460 Å, b = 5.956 Å, c = 12.243 Å and β = 128.88° (Renaudin et al., Journal of Solid State Chemistry, 1985; COD 1000217). The relaxed volume is 0.5% smaller. In the measured cell, the relaxed fractional coordinates put every atom within 0.09 Å of its measured place.", "Measured: volume 14.16 Å³/atom (diffraction)."], "notes_on_the_results": {"notes": ["A learned potential took the relaxation's first steps, and DFT finished it. Its relaxation looked for no distortion of lower symmetry, except any that an order of spins or orbitals brings. A separate calculation of its harmonic phonons, in the same method, gave an imaginary mode. That may mean that the crystal would distort at 0 K. These values are for the structure as given.", "Through its 10 F, Ba1 shares faces with 2 Ba and 1 Zn, edges with 4 Ba and 4 Zn, and corners with 3 Ba and 3 Zn. Through its 12 F, Ba2 shares faces with 5 Ba and 2 Zn, edges with 1 Ba and 4 Zn, and corners with 5 Ba and 3 Zn. Through its 12 F, Ba3 shares faces with 6 Ba and 6 Zn, an edge with 1 Ba, and corners with 4 Ba. Through its 6 F, each Zn shares faces with 0 to 4 Ba, edges with 1 to 4 Ba and 0 to 2 Zn, and corners with 0 to 4 Ba and 3 to 6 Zn (Zn–F–Zn 126 to 169°).", "The relaxed crystal is itself among the listed phases, one from the Materials Project, and the Materials Project or the COD lists a sample in its space group.", "No moments survive from a start with parallel spins.", "The band gap is indirect, from the zone-boundary point k = (0.5, 0.5, −0.5) to Γ. The least direct gap lies at Γ. Here k is in the reciprocal axes of the conventional cell."]}, "run_times": {"relaxation_and_ground_state": ["The learned potential PET-MAD, first guess at the structure, which DFT may not use (39 atoms): 14 s on 4 vCPUs (Intel Xeon).", "r²SCAN single point, 2 runs (39 atoms): 14 s (81 k-points) and 15 s (24 k-points, spin-polarised) on 16 vCPUs (AMD EPYC).", "r²SCAN relaxation (39 atoms, 24 k-points, 5 steps): 20 s on 16 vCPUs (AMD EPYC).", "r²SCAN single point with band energies, 2 runs (39 atoms, 24 k-points): 19 s (bands at 27 k-points) and 32 s (bands at 65 k-points) on 16 vCPUs (AMD EPYC).", "Together these used 28 vCPU-minutes."]}}